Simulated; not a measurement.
{"formula": "Ca3Rh4In4", "space_group": "I-43m", "property": "relaxed structure and formation energy", "method": {"name": "r²SCAN", "program": "dft", "known_error": "On alloys and other crystals with few anions or none in our tests, it missed measured formation enthalpies by 0.05 eV per atom and volumes by 1.5% on average. Its competing phases and elements may have used any of our builds. Put on one zero, their energies agreed within 0.13 meV per atom in nine of ten, but about one magnetic run in fifty ended in another state."}, "notes": ["A learned potential took the relaxation's first steps, and DFT finished it. No distortion of lower symmetry was looked for, except any that an order of spins or orbitals brings, so the crystal may be unstable against one.", "The hull is built from a list of measured and predicted phases of these elements, in the same method. Most of those were relaxed by a learned potential and then loosely by DFT, which in a few left the potential's cell as it was.", "In our tests the cohesive energies of 22 transition metals missed by 0.4 eV per atom on average, and a compound carries its elements' errors in proportion.", "The states at the Fermi level are averaged over about 0.1 eV.", "The formation energy is relative to fcc Ca, fcc Rh and tetragonal In.", "Our list of phases has no other structure of this formula, so none was compared."], "values": {"formation_energy_eV_per_atom": -0.534, "energy_above_hull_meV_per_atom": 67, "cohesive_energy_eV_per_atom": 3.95, "band_gap_eV": 0.0, "states_at_fermi_level_per_eV_per_atom": 0.45, "unenhanced_sommerfeld_coefficient_mJ_per_K2_per_mol_of_atoms": 1.06, "density_g_per_cm3": 6.41, "volume_Å3_per_atom": 23.34, "magnetic_order": "none", "dimensions_of_bonding": 3, "is_polar": false, "nearest_neighbours_Å": {"Rh–In": 2.54, "Ca–In": 3.3}, "neighbours": {"Ca": "8 In (4 at 3.30 and 4 at 3.78 Å), 4 Rh at 3.33 Å and 4 Ca at 4.00 Å", "Rh": "4 In (1 at 2.54 and 3 at 2.68 Å), 3 Rh at 2.73 Å and 3 Ca at 3.33 Å", "In": "4 Rh (1 at 2.54 and 3 at 2.68 Å) and 6 Ca (3 at 3.30 and 3 at 3.78 Å)"}, "lowest_mixture_of_other_formulas": [{"formula": "CaRhIn", "space_group": "Pnma", "share_of_atoms": 0.709, "formation_energy_eV_per_atom": -0.614, "structure_is_from": "the Materials Project"}, {"formula": "CaRh6In5", "space_group": "Cmmm", "share_of_atoms": 0.218, "formation_energy_eV_per_atom": -0.546, "structure_is_from": "Alexandria"}, {"formula": "CaRhIn2", "space_group": "Pnma", "share_of_atoms": 0.073, "formation_energy_eV_per_atom": -0.633, "structure_is_from": "the Materials Project"}], "energy_above_that_mixture_meV_per_atom": 67}, "structure": {"cell": {"a": 8.008}, "sites": [["Ca", "6b", 0, 0.5, 0.5], ["Rh", "8c", 0.1203, 0.1203, 0.1203], ["In", "8c", 0.3032, 0.3032, 0.3032]], "relaxed_in": "r²SCAN", "before_relaxation": {"source": "a calculated one from the Alexandria database", "space_group": "I-43m", "cell": {"a": 8.076}, "sites": [["Ca", "6b", 0, 0.5, 0.5], ["Rh", "8c", 0.1205, 0.1205, 0.1205], ["In", "8c", 0.3031, 0.3031, 0.3031]]}}, "notes_on_the_results": {"notes": ["No lower state came from starting with parallel or opposed spins."]}, "run_times": {"relaxation_and_ground_state": ["The learned potential PET-MAD, first guess at the structure, which DFT may not use (11 atoms): 16 s on 4 vCPUs (AMD EPYC).", "r²SCAN single point, 8 runs (11 atoms): from 15 s (6×6×6 k-mesh, light settings) to 53 s (5×5×5 k-mesh, spin-polarised, light settings) on 4 vCPUs (Intel Xeon), summing to 3.6 min.", "r²SCAN single point, 4 runs (22 atoms, 108 k-points, spin-polarised, light settings): 14 to 27 s each on 16 vCPUs, summing to 80 s.", "r²SCAN relaxation (11 atoms, 6×6×6 k-mesh, 4 steps): 25 s on 4 vCPUs (Intel Xeon).", "r²SCAN single point with band energies (11 atoms, 6×6×6 k-mesh, bands at 50 k-points): 42 s on 4 vCPUs (Intel Xeon).", "Together these used 41 vCPU-minutes."]}}